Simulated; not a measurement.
{"formula": "ZrCoSi", "space_group": "Pnma", "property": "phonon spectrum", "method": {"name": "harmonic phonons by finite displacements in r²SCAN", "program": "The DFT code for the forces and phonopy 4.13 for the interpolation, with our own scripts for the force constants and sums", "known_error": "In our tests on crystals that r²SCAN makes magnetic metals, the highest optical frequency at Γ, without any longitudinal shift, was typically 4% from the measured one and at worst 19% (12 crystals), but it gave a stable ferromagnet (hcp Co) a large imaginary mode in two programs."}, "notes": ["The force constants are from frozen waves at 8 distinct wavevectors, on a superlattice that is at least 7 Å across.", "The electrons are smeared by 0.15 eV, which weakens any anomaly that comes from the Fermi surface.", "On a superlattice under 10 Å across the displacements may be off by 5% or more, since it has few of the long waves on which they rest.", "The sums over the modes are given whether or not the crystal survives to each temperature, and leave out anharmonicity, thermal expansion, the electrons' part and the spins' part.", "The k-points can move a metal's low modes far: in our tests a denser mesh raised one by half in one metal, and made a large imaginary one real in another.", "The spectrum is that of this magnetic state, and weak moments that the real metal lacks could hide an instability.", "An instability that the Fermi surface causes between the calculated wavevectors could be missed, as could a weak one to a uniform strain.", "The Debye temperature is that of a Debye spectrum with the same mean frequency, and can lie far from the usual one, which rests on the sound waves.", "The dispersion's lines are in the reciprocal axes of the conventional cell, and run from Γ up to the wave that doubles the primitive cell. A point with * is interpolated, which is least sure for the lowest branches, and can make a real mode imaginary. On a superlattice under 10 Å across, a low mode with * can be off by half or more, as one was in our test of HfVGe.", "Wavevectors q are in the reciprocal axes of the conventional cell.", "The remaining notes are on the crystal's structure and ground state.", "r²SCAN can give a metal moments that are too large, or that the real one lacks, and can choose the wrong order."], "caution": "The crystal's structure or ground state is in some doubt; see the notes after the results.", "structure": {"cell": {"a": 6.448, "b": 3.896, "c": 7.056}, "sites": [["Zr", "4c", 0.0013, 0.25, 0.1955], ["Co", "4c", 0.1495, 0.25, 0.5657], ["Si", "4c", 0.2855, 0.25, 0.8948]], "relaxed_in": "r²SCAN", "starting_structure": "a calculated one from the Materials Project"}, "values": {"has_imaginary_modes": false, "highest_frequency_cm-1": 421, "optical_frequencies_at_gamma_cm-1": [136, 142, 142, 150, 162, 163, 164, 172, 172, 180, 180, 189, 190, 190, 195, 195, 200, 201, 207, 221, 232, 301, 310, 312, 324, 363, 364, 364, 372, 393, 400, 402, 411], "frequencies_at_zone_boundary_cm-1": {"q = (0, 0, 1/2)": [88, 88, 95, 95, 139, 139, 151, 151, 161, 161, 175, 175, 180, 180, 182, 182, 184, 184, 199, 199, 204, 204, 224, 224, 309, 309, 320, 320, 362, 362, 368, 368, 394, 394, 409, 409], "q = (1/2, 0, 0)": [92, 92, 101, 101, 128, 128, 152, 152, 160, 160, 164, 164, 184, 184, 190, 190, 193, 193, 198, 198, 209, 209, 221, 221, 306, 306, 317, 317, 356, 356, 365, 365, 398, 398, 405, 405], "q = (1/2, 0, 1/2)": [108, 108, 119, 119, 121, 121, 143, 143, 156, 156, 179, 179, 180, 180, 189, 189, 195, 195, 200, 200, 207, 207, 213, 213, 314, 314, 315, 315, 354, 354, 365, 365, 397, 397, 406, 406], "q = (0, 1/2, 0)": [110, 110, 125, 125, 145, 145, 153, 153, 167, 167, 167, 167, 180, 180, 192, 192, 202, 202, 202, 202, 221, 221, 227, 227, 316, 316, 334, 334, 351, 351, 376, 376, 402, 402, 417, 417], "q = (0, 1/2, 1/2)": [118, 118, 128, 128, 136, 136, 143, 143, 170, 170, 177, 177, 181, 181, 192, 192, 194, 194, 195, 195, 224, 224, 232, 232, 317, 317, 331, 331, 353, 353, 375, 375, 401, 401, 421, 421], "q = (1/2, 1/2, 1/2)": [119, 119, 119, 119, 156, 156, 156, 156, 164, 164, 164, 164, 180, 180, 180, 180, 199, 199, 199, 199, 227, 227, 227, 227, 321, 321, 321, 321, 363, 363, 363, 363, 411, 411, 411, 411], "q = (1/2, 1/2, 0)": [122, 122, 122, 122, 147, 147, 147, 147, 170, 170, 170, 170, 186, 186, 186, 186, 198, 198, 198, 198, 225, 225, 225, 225, 322, 322, 322, 322, 363, 363, 363, 363, 409, 409, 409, 409]}, "dispersion_cm-1": {"(ζ, 0, 0)": {"ζ = 0": [0, 0, 0, 136, 142, 142, 150, 162, 163, 164, 172, 172, 180, 180, 189, 190, 190, 195, 195, 200, 201, 207, 221, 232, 301, 310, 312, 324, 363, 364, 364, 372, 393, 400, 402, 411], "ζ = 1/4*": [49, 53, 84, 120, 139, 140, 141, 147, 162, 164, 168, 176, 184, 184, 187, 188, 196, 197, 198, 198, 199, 211, 221, 226, 306, 308, 309, 323, 358, 360, 365, 369, 394, 401, 401, 409], "ζ = 1/2": [92, 92, 101, 101, 128, 128, 152, 152, 160, 160, 164, 164, 184, 184, 190, 190, 193, 193, 198, 198, 209, 209, 221, 221, 306, 306, 317, 317, 356, 356, 365, 365, 398, 398, 405, 405]}, "(0, ζ, 0)": {"ζ = 0": [0, 0, 0, 136, 142, 142, 150, 162, 163, 164, 172, 172, 180, 180, 189, 190, 190, 195, 195, 200, 201, 207, 221, 232, 301, 310, 312, 324, 363, 364, 364, 372, 393, 400, 402, 411], "ζ = 1/4*": [87, 91, 110, 124, 124, 145, 149, 155, 161, 164, 174, 176, 181, 181, 184, 191, 192, 200, 202, 206, 209, 217, 218, 229, 310, 318, 319, 322, 357, 363, 369, 371, 401, 405, 408, 411], "ζ = 1/2": [110, 110, 125, 125, 145, 145, 153, 153, 167, 167, 167, 167, 180, 180, 192, 192, 202, 202, 202, 202, 221, 221, 227, 227, 316, 316, 334, 334, 351, 351, 376, 376, 402, 402, 417, 417]}, "(0, 0, ζ)": {"ζ = 0": [0, 0, 0, 136, 142, 142, 150, 162, 163, 164, 172, 172, 180, 180, 189, 190, 190, 195, 195, 200, 201, 207, 221, 232, 301, 310, 312, 324, 363, 364, 364, 372, 393, 400, 402, 411], "ζ = 1/4*": [45, 51, 73, 127, 128, 142, 151, 162, 163, 168, 173, 174, 178, 180, 184, 185, 187, 194, 198, 200, 201, 203, 221, 230, 304, 311, 314, 323, 362, 363, 366, 371, 393, 397, 405, 411], "ζ = 1/2": [88, 88, 95, 95, 139, 139, 151, 151, 161, 161, 175, 175, 180, 180, 182, 182, 184, 184, 199, 199, 204, 204, 224, 224, 309, 309, 320, 320, 362, 362, 368, 368, 394, 394, 409, 409]}}, "density_of_states": {"bin_width_cm-1": 25, "percent_of_modes": [0, 0, 1, 2, 6, 10, 13, 20, 13, 2, 0, 0, 10, 1, 11, 2, 10]}, "mean_frequency_cm-1": 234, "mean_frequency_by_element_cm-1": {"Zr": 172, "Co": 197, "Si": 333}, "debye_temperature_of_the_mean_frequency_K": 449, "widest_gap_cm-1": 69, "branch_groups": [{"branches": 24, "range_cm-1": [0, 232], "kinetic_energy_percent": {"Zr": 47, "Co": 46}}, {"branches": 4, "range_cm-1": [301, 334], "kinetic_energy_percent": {"Si": 81, "Co": 12}}, {"branches": 4, "range_cm-1": [351, 376], "kinetic_energy_percent": {"Si": 89}}, {"branches": 4, "range_cm-1": [393, 421], "kinetic_energy_percent": {"Si": 88}}], "zero_point_energy_meV_per_atom": 43.5, "vibrational_free_energy_meV_per_atom": {"50 K": 43, "100 K": 42, "200 K": 29, "298 K": 7, "600 K": -101, "1000 K": -303}, "vibrational_entropy_J_per_K_mol_atoms": {"50 K": 1.2, "100 K": 6.3, "200 K": 17.2, "298 K": 25.6, "600 K": 42.0, "1000 K": 54.5}, "isochoric_heat_capacity_J_per_K_mol_atoms": {"50 K": 3.6, "100 K": 11.6, "200 K": 19.5, "298 K": 22.2, "600 K": 24.2, "1000 K": 24.7}, "isochoric_specific_heat_at_298_K_J_per_g_K": 0.373, "mean_on_site_force_constant_N_per_m": {"Zr": 177, "Co": 147, "Si": 195}, "rms_displacement_along_one_axis_at_298_K_Å": {"Zr": 0.063, "Co": 0.066, "Si": 0.066}, "rms_displacement_along_one_axis_at_0_K_Å": {"Zr": 0.035, "Co": 0.04, "Si": 0.045}, "rms_displacement_by_axis_at_298_K_Å": {"Zr": {"a": 0.06, "b": 0.065, "c": 0.062}, "Co": {"a": 0.07, "b": 0.063, "c": 0.066}, "Si": {"a": 0.065, "b": 0.061, "c": 0.073}}}, "ground_state": {"method": "r²SCAN", "program": "dft", "energy_above_hull_meV_per_atom": 0, "magnetic_order": "ferromagnetic", "kind_of_order_is_decided_in_this_method": false}, "notes_on_the_results": {"notes": ["The zone's boundary is listed only where a wave doubles the cell. The softest mode there has 57% of its kinetic energy on Zr, 29% on Co and 14% on Si, and moves the atoms mostly along a. Zr moves furthest.", "The forces are those of its calculated ferromagnetic order at 0 K.", "The remaining notes are on the crystal's structure and ground state.", "The magnetic order is undecided, since the lowest states are too close to rank with confidence."]}, "run_times": {"this_property": ["r²SCAN single point, 51 runs (spin-polarised): from 32 s (12 atoms, 384 k-points) to 6.0 min (24 atoms, 192 k-points) on 16 vCPUs, summing to 2.8 h.", "phonopy, phonon spectrum and thermal properties from given force constants (12 atoms): 2 s on 4 vCPUs (Intel Xeon).", "phonopy, phonon density of states from given force constants (12 atoms): 1 s on 4 vCPUs (Intel Xeon).", "phonopy, phonon dispersion from given force constants (12 atoms): 1 s on 4 vCPUs (Intel Xeon).", "Together these used 44 vCPU-hours."]}}